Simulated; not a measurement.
{"material": "amorphous Ge₁₀P₅Se₇₈Te₇", "family": "infrared chalcogenide glasses", "design": {"base": "Se", "second": "Ge", "second_percent": 10, "third": "Te", "third_percent": 7, "fourth": "P", "fourth_percent": 5}, "nominal_atomic_percent": {"Ge": 10.0, "P": 5.0, "Se": 78.0, "Te": 7.0}, "method": "A learned potential (a NEP) cooled 6 melts of about 100 atoms (starting temperature 1200 K) at 0.7 K/ps, under 0.3 GPa, and another, PET-MAD, annealed them. r²SCAN+rVV10 then relaxed each glass's atoms and volume at 0 K. The melts were cooled under a load, which was chosen to bring six trial glasses near their measured densities. So fast a quench leaves more disorder than a real glass has, and the composition may really crystallise or unmix. VASP then calculated the cells in r²SCAN+rVV10 at one k-point, without spin. A learned potential proposes how the ions follow a strain or a field, and directions in which it slides are pinned. That can leave one cell's modulus a fifth too high. The moduli are Voigt's averages, an upper bound. Neighbours are counted within 0.4 Å of the sum of their covalent radii but not across four-membered rings, and their means are over the atoms. The mean bond length averages each kind of bond's median. The formation energy is from the elements' crystals and molecules, with no correction. The electrons' responses are plain r²SCAN's. The spectrum is of independent electrons on a finer mesh, with the empty bands raised by HSE06's shift. Tauc's line is fitted where α is 100,000 to 400,000 per cm. The index is at 1550 nm, from that spectrum alone. The index leaves out the defects' absorption, below the Tauc gap or under 0.25 eV in r²SCAN. A nearly gapless cell's index can be a fifth from the others'.", "check_against_measurements": {"summary": "Against measurements on chalcogenide films and glasses, this method's mean error, and its root-mean-square error in a change, were: density 3% low and 4% (32 cases, and 1 with no value); Young's modulus 14% low and 20% (32 cases); index 7% high and 11% (18 cases); dielectric constant κ 4% high and 24% (8 cases, and 2 with no value); Tauc gap 22% low and 29% (27 cases). Over amorphous materials of all sorts, they were 1% high and 2% for 50 bond lengths, and 1% high and 13% for 53 coordination numbers. Between like materials the Tauc gap did no better than predicting no change. There were too few cases to judge dielectric constant κ. No formation energy or thermal conductivity was compared.", "properties": {"density": {"bar": "met", "least_change_taken_as_resolved": "10%"}, "Young's modulus": {"bar": "missed, with an error in a change of 20%, against a bar of 13% and 44% for predicting no change", "least_change_taken_as_resolved": "22%"}, "refractive index": {"bar": "missed, with an error in a change of 11%, against a bar of 3.5% and 22% for predicting no change", "least_change_taken_as_resolved": "13%"}, "mean bond length": {"bar": "missed, with an error in a change of 2.7% among films, against a bar of 2% and 22% for predicting no change", "least_change_taken_as_resolved": "4%"}, "mean coordination number": {"bar": "missed, with an error in a change of 13% (15% among films), against a bar of 10% and 69% for predicting no change", "least_change_taken_as_resolved": "17%"}}, "failed": {"Tauc gap, between like materials": "an error in a change of 29%, against a bar of 9% and 24% for predicting no change"}}, "remarks": ["Tauc's line is fitted to the cells' mean r²SCAN spectrum of independent electrons, raised by that much, where α is 100,000 to 400,000 cm⁻¹."], "density_g_per_cm3": {"mean": 4.297, "standard_error": 0.02, "cells": 6}, "youngs_modulus_gpa": {"mean": 14.187, "standard_error": 0.632, "cells": 6}, "refractive_index": {"mean": 2.734, "standard_error": 0.025, "cells": 4}, "static_dielectric_constant": {"mean": 10.404, "standard_error": 0.437, "cells": 4}, "tauc_gap_ev": {"mean": 1.437, "standard_error": 0.049, "cells": 4}, "mean_coordination": {"mean": 2.284, "standard_error": 0.012, "cells": 6}, "mean_bond_length_angstrom": {"mean": 2.388, "standard_error": 0.002, "cells": 6}, "formation_energy_ev_per_atom": {"mean": -0.009, "standard_error": 0.003, "cells": 6}, "neighbours": {"Ge": {"Se": {"number": 3.95, "median_distance_angstrom": 2.391}, "Te": {"number": 0.05, "median_distance_angstrom": 2.647}}, "P": {"Se": {"number": 3.6, "median_distance_angstrom": 2.273}}, "Se": {"Ge": {"number": 0.507, "median_distance_angstrom": 2.391}, "P": {"number": 0.231, "median_distance_angstrom": 2.273}, "Se": {"number": 1.058, "median_distance_angstrom": 2.361}, "Te": {"number": 0.184, "median_distance_angstrom": 2.571}}, "Te": {"Ge": {"number": 0.071, "median_distance_angstrom": 2.647}, "Se": {"number": 2.048, "median_distance_angstrom": 2.571}, "Te": {"number": 0.143, "median_distance_angstrom": 2.894}}}, "spectrum": {"note": "Near and below the gap it includes the defect states that so fast a quench leaves.", "photon_energy_ev": [0.4, 0.9, 1.4, 1.9, 2.4, 2.9, 3.4, 3.9, 4.4], "epsilon_2": [0.0, 0.022, 0.432, 1.537, 4.676, 7.115, 8.178, 7.982, 6.979]}, "notes_on_the_results": {"remarks": ["HSE06's highest filled and lowest empty levels at Γ, which may be a defect's, lie 1.27, 0.87, 1.47, 1.62 eV apart in the cells. It puts the six levels on each side of the gap 0.54 eV further apart, on average, than r²SCAN does.", "The cells' own indices are 2.791, 2.760, 2.701, 2.682, and those cells' mean density is 4.293 g/cm³."]}, "run_times": ["melt and quench on a learned NEP in LAMMPS, and an anneal on PET-MAD-S 1.6, 6 runs (97 to 102 atoms): 702 to 961 s each on 4 vCPUs (AMD EPYC, Intel Xeon).", "r²SCAN+rVV10 relaxation in VASP, 6 runs (97 to 102 atoms): 919 to 2,046 s each on 16 vCPUs (AMD EPYC, Intel Xeon).", "r²SCAN response to a field in VASP, 4 runs (97 to 102 atoms): 1,541 to 2,308 s each on 16 vCPUs (AMD EPYC, Intel Xeon).", "r²SCAN+rVV10 force constants in VASP, 4 runs (97 to 102 atoms): 533 to 855 s each on 16 vCPUs (AMD EPYC, Intel Xeon).", "r²SCAN+rVV10 elastic constants in VASP, 6 runs (97 to 102 atoms): 660 to 1,743 s each on 16 vCPUs (AMD EPYC, Intel Xeon).", "HSE06 levels in VASP, 4 runs (97 to 102 atoms): 134 to 213 s each on 16 vCPUs (AMD EPYC, Intel Xeon).", "r²SCAN optical spectrum in VASP, 4 runs (97 to 102 atoms): 470 to 719 s each on 16 vCPUs (AMD EPYC, Intel Xeon)."]}